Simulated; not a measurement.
{"formula": "CaZn2Al2", "space_group": "P4/nmm", "property": "orbital make-up of the electronic states", "method": {"name": "r²SCAN, with Löwdin's projections of the states", "program": "our DFT code", "known_error": "In our tests on 61 crystals, our DFT code and VASP agreed within 0.05 eV on a centre and 1 point on a share nine times in ten, but another choice of orbitals often changes a share by 10 to 60% of itself, and typically moves a centre by 0.1 eV, or by 0.3 for an early metal's d and 0.7 for a metal's p."}, "notes": ["Our DFT code projects the states on free atoms' orbitals, made orthogonal by Löwdin's method, and our own script averages over energy, so counts and shares are approximate.", "A shell's centre is the mean energy of the middle 80% of its filled states, over all its element's atoms, and its marks are the means around their 10% and 90% points. Its count includes its share of the bonds, so a formally empty shell has one too.", "In our tests against measurement (in arXiv:1505.05245 and arXiv:2007.11150), r²SCAN put the d states of Zn and Cd 1.6 to 3.2 eV too high.", "Energies are from the Fermi level, and states are counted down to −17 eV. A shell may have gaps between its marks, so its centre is a mean and needn't be a level. Weight in a distant band can pull a mark far out, and the centre too.", "Densities of states are of both spins, and are converged to about 5%, except beside narrow peaks and in dips. Those at the Fermi level are averaged over about 0.1 eV, so beside a steep edge they take in its tail.", "The rest of the states lies in shells that aren't named, such as most elements' outer s, or in no orbital, as between the atoms. Most metals' empty p shells aren't projected on, so their neighbours' counts and shares take in part of that weight.", "The empty d shell of Ca is projected on for the shares, and not for the counts.", "The d shell of Ca is wide enough to take in part of the neighbours' states, so its weight at the Fermi level can be too high."], "caution": "The crystal's structure or ground state is in some doubt; see the notes after the results.", "structure": {"origin_choice": 2, "cell": {"a": 4.169, "c": 11.054}, "sites": [["Ca", "2c", 0.25, 0.25, 0.2489], ["Zn", "2a", 0.75, 0.25, 0], ["Zn", "2c", 0.25, 0.25, 0.6396], ["Al", "2b", 0.75, 0.25, 0.5], ["Al", "2c", 0.25, 0.25, 0.8653]], "relaxed_in": "r²SCAN", "starting_structure": "a calculated one from the Alexandria database"}, "values": {"filled_shells": {"Zn 3d": {"electrons_per_atom": 9.9, "centre_eV": -7.57, "lower_mark_eV": -7.9, "upper_mark_eV": -7.3}, "Al 3p": {"electrons_per_atom": 3.1, "centre_eV": -2.63, "lower_mark_eV": -6.9, "upper_mark_eV": -0.5}}, "states_at_the_fermi_level_per_eV_per_atom": 0.35, "mean_states_per_eV_per_atom_in_ranges_from_the_fermi_level": {"−1.5 to 0 eV": 0.44, "−0.3 to 0 eV": 0.36, "0 to 0.3 eV": 0.34, "0 to 1.5 eV": 0.24}, "shares_at_the_fermi_level_percent": {"Al 3p": 56, "Ca 3d": 21, "Zn 3d": 1, "the rest": 21}, "states_at_the_fermi_level_per_eV_per_atom_of_its_element": {"Ca 3d": 0.37, "Zn 3d": 0.013, "Al 3p": 0.48}}, "ground_state": {"method": "r²SCAN", "program": "our DFT code", "energy_above_hull_meV_per_atom": 42, "magnetic_order": "none"}, "notes_on_the_results": {"notes": ["Within 1.5 eV of the Fermi level the density of states, per eV and atom and averaged over about 0.1 eV, is highest (0.52) at −1.15 eV. It stays above half of that from −2.98 to +0.47 eV, which reaches beyond those 1.5 eV. Within 1.5 eV of the Fermi level it is lowest (0.16) at +1.00 eV.", "The remaining notes are on the crystal's structure and ground state.", "The crystal lies 42 meV per atom above another structure of this formula, one from the Materials Project in space group I4/mmm."]}, "run_times": {"this_property": ["Our DFT code, r²SCAN single point with density of states, 2 runs (10 atoms, 324 k-points, 1,536-point k-mesh for the density of states): 12 to 13 s each on 16 vCPUs (AMD EPYC).", "Of these, the runs added for the analysis of the shells (methods run: r²SCAN) used 3.2 vCPU-minutes.", "Of these, the runs added for the analysis of the Fermi level (methods run: r²SCAN) used 3.5 vCPU-minutes.", "A calculation may also rest on runs that weren't added for it."]}}